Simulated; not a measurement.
{"formula": "C8H18BrLiN2O4", "space_group": "Fdd2", "property": "orbital make-up of the electronic states", "method": {"name": "r²SCAN+rVV10, with Löwdin's projections of the states", "program": "our DFT code", "known_error": "In our tests on 61 crystals, our DFT code and VASP agreed within 0.05 eV on a centre and 1 point on a share nine times in ten, but another choice of orbitals often changes a share by 10 to 60% of itself, and typically moves a centre by 0.1 eV, or by 0.3 for an early metal's d and 0.7 for a metal's p."}, "notes": ["Our DFT code projects the states on free atoms' orbitals, made orthogonal by Löwdin's method, and our own script averages over energy, so counts and shares are approximate.", "A shell's centre is the mean energy of the middle 80% of its filled states, over all its element's atoms, and its marks are the means around their 10% and 90% points. Its count includes its share of the bonds, so a formally empty shell has one too.", "Energies are from the valence-band top, and states are counted down to −12 eV. A shell may have gaps between its marks, so its centre is a mean and needn't be a level. Weight in a distant band can pull a mark far out, and the centre too.", "The shares of the highest filled and the lowest empty state are means over any states that are degenerate with them. Those within 0.3 eV can differ, since a flatter band nearby can outweigh that state.", "The rest of the states lies in shells that aren't named, such as most elements' outer s, or in no orbital, as between the atoms. Most metals' empty p shells aren't projected on, so their neighbours' counts and shares take in part of that weight.", "These states are calculated without spin–orbit coupling, which would split Br 4p.", "The remaining notes are on the crystal's structure and ground state.", "The gap in r²SCAN+rVV10 is typically 20 to 30% too narrow, by our tests."], "caution": "Some of these results are doubtful; see the notes after them.", "values": {"filled_shells": {"C 2p": {"electrons_per_atom": 2.7, "centre_eV": -5.42, "lower_mark_eV": -8.2, "upper_mark_eV": -3.4}, "O 2p": {"electrons_per_atom": 4.8, "centre_eV": -3.24, "lower_mark_eV": -7.2, "upper_mark_eV": -1.0}, "N 2p": {"electrons_per_atom": 3.0, "centre_eV": -6.78, "lower_mark_eV": -10.3, "upper_mark_eV": -3.6}, "H 1s": {"electrons_per_atom": 0.6, "centre_eV": -5.51, "lower_mark_eV": -10.2, "upper_mark_eV": -3.8}, "Br 4p": {"electrons_per_atom": 5.7, "centre_eV": -0.08, "lower_mark_eV": -0.3, "upper_mark_eV": 0.0}}, "shares_within_0.3_eV_of_the_valence_band_top_percent": {"Br 4p": 91, "C 2p": 4, "O 2p": 1, "H 1s": 1, "the rest": 2}, "shares_within_0.3_eV_of_the_conduction_band_bottom_percent": {"C 2p": 46, "O 2p": 30, "H 1s": 11, "the rest": 12}, "shares_of_the_highest_filled_state_percent": {"Br 4p": 91, "C 2p": 4, "O 2p": 2, "N 2p": 1, "H 1s": 1, "the rest": 2}, "shares_of_the_lowest_empty_state_percent": {"C 2p": 46, "O 2p": 29, "H 1s": 11, "the rest": 13}}, "structure": {"cell": {"a": 14.186, "b": 14.751, "c": 12.225}, "sites": [["Li", "8a", 0, 0, 0.001], ["C", "16b", 0.0208, 0.1995, 0.3859], ["C", "16b", 0.0753, 0.2493, 0.041], ["C", "16b", 0.0966, 0.2369, 0.5613], ["C", "16b", 0.1008, 0.1645, 0.1046], ["O", "16b", 0.0555, 0.0931, 0.0894], ["O", "16b", 0.079, 0.4229, 0.417], ["N", "16b", 0.0176, 0.2577, 0.4853], ["H", "16b", 0.0099, 0.1295, 0.4112], ["H", "16b", 0.0296, 0.325, 0.4603], ["H", "16b", 0.0355, 0.2785, 0.8312], ["H", "16b", 0.0752, 0.3097, 0.0925], ["H", "16b", 0.0892, 0.2081, 0.3475], ["H", "16b", 0.0902, 0.1665, 0.5871], ["H", "16b", 0.0922, 0.2822, 0.6313], ["H", "16b", 0.0877, 0.4985, 0.7674], ["H", "16b", 0.12, 0.0079, 0.7284], ["Br", "8a", 0, 0, 0.5676]], "relaxed_in": "r²SCAN+rVV10", "starting_structure": "a measured one from the Crystallography Open Database"}, "ground_state": {"method": "r²SCAN+rVV10", "program": "our DFT code", "energy_above_hull_meV_per_atom": 120, "magnetic_order": "none"}, "notes_on_the_results": {"notes": ["What a shell has below the lowest energy that is counted, as in the 2s bands of N, O and F, is left out, so its count can be short. That limit may run through a band here, so the marks and centres of N 2p and H 1s may depend on it."]}, "run_times": {"this_property": ["Our DFT code, r²SCAN+rVV10 single point with density of states (68 atoms, 4×4×4 k-mesh, 8×8×8 k-mesh for the density of states): 3.0 min on 16 vCPUs (AMD EPYC)."]}}